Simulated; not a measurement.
{"formula": "Rb2CrO3", "space_group": "C2/c", "property": "effective masses", "method": {"name": "r²SCAN+U without spin–orbit coupling or phonons, as the bare bands' conductivity masses, averaged over each edge's carriers at 300 K", "program": "The DFT code and BoltzTraP2 26.3.1"}, "notes": ["A carrier's mass is the harmonic mean over directions.", "The distance to the next band is the least at one k-point, among the states within 0.1 eV of the edge.", "A density-of-states mass is that of one band with both spins which would hold as many carriers.", "The moments are held in their order, which a real crystal may have lost at 300 K. Another order, even of nearly the same energy, can halve or double a heavy mass.", "Values are capped at 50 mₑ. A heavier mass is only rough, and the interpolation's noise can make it far too light.", "These masses can depend strongly on the U, and with the same U two codes differed by a quarter in one of our tests. Real carriers in such a crystal may hop as small polarons, which are left out.", "Coordinates of k are in the reciprocal axes of the conventional cell.", "The remaining notes are on the crystal's structure and ground state.", "In our tests on oxides, the gap in r²SCAN with a U missed measured ones by 0.5 eV on average, and was about as often too wide as too narrow.", "r²SCAN+U can choose the wrong magnetic order, or give one to a crystal that really has none."], "caution": "Some of these results are doubtful; see the notes after them.", "values": {"electron_mass_mₑ": 8.8, "electron_masses_by_direction_mₑ": {"at 3° from the normal to the ab plane": 3.8, "along b": 20, "at 3° from a": 34}, "electron_density_of_states_mass_mₑ": 7.6, "effective_density_of_conduction_states_at_300_K_per_cm3": 5.3e+20, "conduction_bottom_at": "near k = (0.64, 0, 0.01)", "distance_to_the_next_conduction_band_of_its_spin_eV": 0.05, "distance_to_the_conduction_bottom_of_the_other_spin_eV": 0.79, "hole_mass_mₑ": 20, "hole_masses_by_direction_mₑ": {"along c": 9.4, "along b": 30, "normal to the bc plane": "over 50"}, "hole_density_of_states_mass_mₑ": 8.2, "effective_density_of_valence_states_at_300_K_per_cm3": 5.9e+20, "valence_top_at": "Γ", "distance_to_the_next_valence_band_of_its_spin_eV": 0.15, "distance_to_the_valence_top_of_the_other_spin_eV": 1.71}, "structure": {"cell": {"a": 10.313, "b": 7.317, "c": 5.432, "beta": 95.58}, "sites": [["Rb", "8f", 0.1617, 0.1451, 0.2248], ["Cr", "4e", 0, 0.5734, 0.25], ["O", "4e", 0, 0.8121, 0.25], ["O", "8f", 0.1156, 0.4648, 0.4748]], "relaxed_in": "r²SCAN+U (U = 1 eV on Cr)", "starting_structure": "a calculated one from the Alexandria database"}, "ground_state": {"method": "r²SCAN+U", "program": "dft", "energy_above_hull_meV_per_atom": 12, "magnetic_order": "ferromagnetic", "kind_of_order_is_decided_in_this_method": false}, "notes_on_the_results": {"notes": ["Holes, whose edge lies at Γ: 9.39 mₑ along c, 30.2 along b and 80 normal to the bc plane, with a harmonic mean of 19.7. Their density-of-states mass, that of one band with both spins which would hold as many carriers as all their valleys do, is 8.20 mₑ. At the edge's own wavevector, the next band of its spin lies 0.50 eV lower. Among the states within 0.1 eV of the edge, that vertical distance falls to about 0.15 eV. The other spin's edge lies about 1.71 eV lower.", "HSE06 puts the conduction bottom at zone-boundary point k = (1, 0, 0), so the electrons' masses may differ from these.", "The gap of these bands, 1.79 eV, is well under HSE06's, 3.44, but HSE06 can overstate the gaps of such compounds, so either may be the nearer.", "The remaining notes are on the crystal's structure and ground state.", "The magnetic order is undecided, since the lowest states are too close to rank with confidence."], "on_the_method": {"known_error": "We have no test on magnets or on bands as narrow as its electrons' and holes', whose masses depend strongly on the functional and the U, and whose real carriers often hop as small polarons."}}, "run_times": {"this_property": ["r²SCAN+U single point with band energies, 6 runs (12 atoms, 192 k-points, spin-polarised): from 13 s (bands at 1 k-point) to 83 s (bands at 320 k-points) on 16 vCPUs (Intel Xeon), summing to 4.4 min.", "BoltzTraP2, band interpolation and Boltzmann transport (12 atoms, 5 bands, 594 irreducible k-points): 7 s on 4 vCPUs (AMD EPYC).", "Together these used 71 vCPU-minutes."]}}